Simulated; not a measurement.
{"formula": "Ni2InGa", "space_group": "P4/mmm", "property": "electric field gradients and quadrupole couplings", "method": {"name": "r²SCAN", "program": "our DFT code", "known_error": "In our tests on 74 crystals, 83 quadrupole couplings of various elements lay typically 10% from the measured ones, and within 25% four times in five, though small ones can be far off."}, "notes": ["The gradients are for atoms at rest. Vzz is the tensor's principal value of largest size. A coupling is the size of eQVzz/h, for the isotope's tabulated quadrupole moment Q (Stone, IAEA, INDC(NDS)-0833, 2021).", "Spin–orbit coupling is left out, which can move the gradients at and beside In. In our tests it moved some heavy elements' by next to nothing, and Bi's in Bi₂Se₃ by over half.", "The gradient at Ni is less sure than the known error says. In our repeats of gradients over 0.3 × 10²¹ V/m² that passed our other checks, our DFT code's and VASP's sizes differed by over a quarter at 17 of 48 sites of Ni and 12 of 44 of Ir, against 4% of all others."], "caution": "Some of these results are doubtful; see the notes after them.", "values": {"sites": {"Ni": {"Vzz_1e21_V_per_m2": -0.46, "asymmetry": 0.0, "isotope": "61Ni", "quadrupole_coupling_size_MHz": 1.8, "highest_NQR_line_MHz": 0.899}, "In": {"Vzz_1e21_V_per_m2": -3.44, "asymmetry": 0.0, "isotope": "115In", "quadrupole_coupling_size_MHz": 64.2, "highest_NQR_line_MHz": 10.7}, "Ga": {"Vzz_1e21_V_per_m2": 1.36, "asymmetry": 0.0, "Vzz_axis": "along c", "isotope": "69Ga", "quadrupole_coupling_size_MHz": 5.63, "highest_NQR_line_MHz": 2.81}}}, "structure": {"cell": {"a": 2.942, "c": 6.257}, "sites": [["Ni", "2g", 0, 0, 0.2855], ["In", "1c", 0.5, 0.5, 0], ["Ga", "1d", 0.5, 0.5, 0.5]], "relaxed_in": "r²SCAN", "starting_structure": "a calculated one from the Alexandria database"}, "ground_state": {"method": "r²SCAN", "program": "our DFT code", "energy_above_hull_meV_per_atom": 74, "magnetic_order": "none"}, "notes_on_the_results": {"notes": ["By Löwdin's projections, Ga's p orbital along the axis of Vzz holds 0.82 electrons, and the two across it 0.83 each on average. These counts move charge from anions to cations, so they compare only between sites with like neighbours, and to about 0.03 electron. In our tests an imbalance of under 0.2 electron followed the gradient poorly.", "At Ni and In, a coarser mesh of k-points may change the gradient by up to a quarter, or by 0.04 × 10²¹ V/m² where it is small.", "The remaining notes are on the crystal's structure and ground state.", "Another structure of this formula, one from Alexandria in space group P6_3/mmc, lies 53 meV per atom below the crystal."]}, "run_times": {"this_property": ["Our DFT code, r²SCAN single point with electric field gradients (4 atoms, 18,772 k-points): 12 s on 16 vCPUs (AMD EPYC).", "Our DFT code, r²SCAN single point with electric field gradients (4 atoms, 7,056 k-points): 36 s on 4 vCPUs (Intel Xeon).", "Our DFT code, r²SCAN single point (4 atoms, 3,888 k-points): 34 s on 4 vCPUs (Intel Xeon).", "Together these used 7.9 vCPU-minutes."]}}